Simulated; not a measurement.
{"material": "amorphous Ga₀.₉Ti₀.₁O₁.₁₃N₀.₂₈ on GaAs", "family": "amorphous insulators on silicon, germanium and other cubic channels", "design": {"channel": "GaAs", "host": "Ga", "guest": "Ti", "share": 0.1, "nitrogen": 0.2}, "what": "one cell of amorphous Ga₀.₉Ti₀.₁O₁.₁₃N₀.₂₈", "formula": "Ga46Ti5N14O58", "method": "Quenched from the melt with the learned potential PET-MAD, which also gave the vibrations, and relaxed with its cell in r²SCAN (our DFT code). The gap with vibrations is from one snapshot, so its difference from the gap at rest is noisy. A gap is at Γ. It passes over one filled level for every 20 anions, and up to as many empty ones that are spread over fewer than ten atoms. The optical permittivity is from r²SCAN in VASP.", "check_against_measurements": {"summary": "This method failed its check, against internal photoemission from one group on 12 channels and photoemission from seven groups on silicon. Between channels, a change in the insulator's conduction edge over the channel's valence edge was 0.68 eV off (root mean square), where 0.5 was allowed and predicting no change gives 0.70. A change of insulator was 0.69 eV off for electrons, against 0.64, and 0.87 for holes, against 0.92. Without silica, both were about twice as far off as predicting no change. Against internal photoemission, the conduction edges of insulators other than silica lay 0.5 eV too low on silicon, on average, and 0.5 eV too high on germanium. Barriers for holes were 0.7 eV too high on average, and Al₂O₃'s and HfO₂'s on silicon 0.9 to 2.3 eV too high. Nine of the alloy channels weren't compared, SiGe among them. The channel's gap, which the barrier for electrons subtracts, is unchecked, as are the density, the permittivity and the bonds.", "properties": {}}, "caveats": ["By our own rule, a cell is partly crystallised if its cations' strongest Bragg peak is over half a perfect crystal's. Glassy ones have 0.15 to 0.4 of it, and some lie between.", "The hybrid's gaps of these glasses can miss those of real films by about 2 eV either way. Silica's is 9.9 eV against a measured 8.9 (Afanas'ev and Stesmans, 2000)."], "quench_ps": 14.4, "partly_crystallised": false, "density_g_cm3": 5.185, "optical_permittivity_zz": 4.137, "gap_ev": {"r2scan": 2.704, "hse06": 3.706, "dielectric_dependent_pbe0": 4.362, "dielectric_dependent_pbe0_with_vibrations": 4.06}, "cations": {"Ga": {"anions_around": 4.457, "median_bond_angstrom": 1.907}, "Ti": {"anions_around": 5.4, "median_bond_angstrom": 1.949}}, "largest_force_left_ev_angstrom": 0.041, "structure_from_learned_potential": {"lattice_angstrom": [[11.382, 0.0, 0.0], [0.0, 11.382, 0.0], [0.0, 0.0, 11.382]], "sites_fractional": [["Ti", 0.7772, 0.0443, 0.5501], ["O", 0.0611, 0.1957, 0.4825], ["N", 0.9408, 0.0798, 0.9286], ["O", 0.4053, 0.4212, 0.9552], ["O", 0.2379, 0.4583, 0.1148], ["O", 0.5216, 0.1944, 0.0551], ["O", 0.6199, 0.537, 0.3513], ["Ga", 0.8466, 0.4743, 0.6736], ["N", 0.7678, 0.5832, 0.1102], ["Ti", 0.6734, 0.9983, 0.1825], ["O", 0.6006, 0.0035, 0.5215], ["N", 0.2935, 0.0225, 0.1183], ["N", 0.6985, 0.4515, 0.6096], ["N", 0.3635, 0.6147, 0.7426], ["Ga", 0.7544, 0.3335, 0.8763], ["O", 0.397, 0.3309, 0.7279], ["Ga", 0.3605, 0.7248, 0.3322], ["Ga", 0.2314, 0.705, 0.7977], ["Ti", 0.9955, 0.3667, 0.4153], ["Ga", 0.7628, 0.4916, 0.265], ["O", 0.8737, 0.6417, 0.655], ["Ga", 0.5221, 0.6791, 0.7266], ["Ga", 0.3945, 0.9189, 0.7859], ["Ga", 0.3982, 0.4817, 0.1247], ["Ga", 0.3825, 0.349, 0.5594], ["Ti", 0.6197, 0.5702, 0.9929], ["Ga", 0.1733, 0.1306, 0.1479], ["O", 0.0463, 0.7242, 0.4706], ["O", 0.3677, 0.7975, 0.1759], ["Ga", 0.0841, 0.826, 0.2492], ["Ga", 0.7076, 0.8719, 0.9188], ["Ga", 0.3112, 0.1823, 0.7356], ["O", 0.2161, 0.7154, 0.9575], ["O", 0.3672, 0.1645, 0.8999], ["Ga", 0.0751, 0.6806, 0.0362], ["Ga", 0.2226, 0.1134, 0.4602], ["Ga", 0.5469, 0.3823, 0.3338], ["O", 0.1738, 0.9735, 0.549], ["O", 0.0966, 0.6504, 0.23], ["O", 0.0962, 0.6312, 0.7375], ["Ga", 0.6145, 0.554, 0.5116], ["O", 0.0371, 0.5153, 0.0318], ["Ga", 0.3574, 0.9495, 0.2611], ["N", 0.7582, 0.1402, 0.136], ["Ga", 0.7842, 0.7527, 0.1459], ["O", 0.3445, 0.573, 0.2856], ["Ga", 0.1007, 0.1317, 0.8981], ["N", 0.9862, 0.3917, 0.6141], ["O", 0.8059, 0.8736, 0.5241], ["N", 0.6129, 0.7038, 0.5785], ["Ga", 0.4815, 0.7968, 0.0644], ["Ga", 0.3465, 0.4627, 0.811], ["O", 0.297, 0.7179, 0.4949], ["Ga", 0.0179, 0.2205, 0.6377], ["Ga", 0.7599, 0.7576, 0.6308], ["O", 0.7146, 0.8651, 0.2701], ["O", 0.7499, 0.1998, 0.502], ["O", 0.821, 0.4842, 0.843], ["O", 0.5961, 0.5951, 0.8407], ["Ga", 0.1375, 0.9708, 0.7173], ["O", 0.721, 0.0447, 0.7113], ["O", 0.3892, 0.8818, 0.9465], ["Ga", 0.2294, 0.8899, 0.0163], ["Ga", 0.5152, 0.1138, 0.4292], ["O", 0.5911, 0.9872, 0.9014], ["O", 0.6098, 0.2456, 0.8214], ["O", 0.2573, 0.8508, 0.7285], ["O", 0.1302, 0.42, 0.3585], ["Ga", 0.1949, 0.5226, 0.2576], ["Ga", 0.879, 0.5083, 0.998], ["O", 0.2391, 0.455, 0.5899], ["O", 0.9276, 0.2542, 0.3115], ["O", 0.6412, 0.395, 0.9961], ["O", 0.5277, 0.956, 0.1252], ["O", 0.8997, 0.7491, 0.2732], ["Ga", 0.897, 0.1834, 0.0616], ["O", 0.2984, 0.2088, 0.5651], ["O", 0.8469, 0.2564, 0.7691], ["Ga", 0.7666, 0.1964, 0.3131], ["O", 0.4537, 0.5015, 0.5253], ["Ga", 0.5813, 0.089, 0.7783], ["N", 0.0775, 0.8462, 0.087], ["O", 0.0072, 0.0859, 0.1485], ["Ga", 0.0015, 0.1041, 0.3395], ["O", 0.2281, 0.8501, 0.3292], ["O", 0.1767, 0.9872, 0.8944], ["O", 0.3699, 0.0585, 0.3846], ["Ga", 0.6474, 0.2721, 0.1192], ["O", 0.4307, 0.0617, 0.7126], ["Ga", 0.1689, 0.8249, 0.4846], ["O", 0.922, 0.0787, 0.6352], ["N", 0.5159, 0.2799, 0.4724], ["Ga", 0.9774, 0.6319, 0.3616], ["N", 0.6935, 0.339, 0.2629], ["O", 0.8377, 0.052, 0.3826], ["Ga", 0.4319, 0.0596, 0.0234], ["O", 0.4878, 0.6074, 0.0762], ["O", 0.8675, 0.335, 0.0116], ["N", 0.8953, 0.4932, 0.3675], ["O", 0.6253, 0.754, 0.0049], ["N", 0.1394, 0.1502, 0.7385], ["O", 0.9435, 0.6903, 0.9329], ["O", 0.017, 0.8639, 0.7445], ["O", 0.1629, 0.1359, 0.307], ["Ga", 0.1483, 0.4017, 0.9939], ["Ga", 0.4834, 0.2833, 0.9231], ["Ga", 0.6538, 0.3099, 0.5623], ["Ga", 0.8533, 0.8816, 0.3655], ["O", 0.1362, 0.2396, 0.0214], ["Ga", 0.1101, 0.4727, 0.6886], ["O", 0.4507, 0.3624, 0.2114], ["N", 0.8008, 0.8949, 0.0574], ["Ga", 0.9551, 0.9504, 0.0403], ["O", 0.4673, 0.8374, 0.3817], ["O", 0.6144, 0.101, 0.301], ["Ti", 0.9505, 0.7286, 0.7785], ["Ga", 0.8575, 0.0974, 0.7874], ["Ga", 0.5374, 0.8507, 0.5264], ["O", 0.1848, 0.4251, 0.8357], ["O", 0.5027, 0.8398, 0.7003], ["Ga", 0.3274, 0.5889, 0.5778], ["O", 0.7831, 0.8063, 0.7873], ["O", 0.0113, 0.9347, 0.3464]]}, "structure_after_r2scan": {"lattice_angstrom": [[11.823, -0.081, -0.144], [-0.081, 11.335, 0.171], [-0.144, 0.171, 10.926]], "sites_fractional": [["Ti", 0.7963, 0.0454, 0.5631], ["O", 0.0293, 0.2102, 0.4725], ["N", 0.9453, 0.0972, 0.9373], ["O", 0.4146, 0.4002, 0.9418], ["O", 0.2549, 0.4687, 0.1116], ["O", 0.5272, 0.1991, 0.0287], ["O", 0.6223, 0.5267, 0.3554], ["Ga", 0.8495, 0.4828, 0.6542], ["N", 0.7738, 0.5869, 0.1115], ["Ti", 0.6761, 0.0008, 0.1777], ["O", 0.5832, 0.9989, 0.554], ["N", 0.2948, 0.0264, 0.121], ["N", 0.7003, 0.446, 0.6203], ["N", 0.3513, 0.612, 0.7423], ["Ga", 0.7837, 0.3633, 0.8844], ["O", 0.3863, 0.328, 0.7255], ["Ga", 0.3608, 0.7342, 0.3304], ["Ga", 0.2226, 0.6943, 0.7982], ["Ti", 0.9905, 0.3656, 0.3977], ["Ga", 0.7601, 0.4912, 0.2686], ["O", 0.8726, 0.6502, 0.6337], ["Ga", 0.505, 0.6714, 0.7286], ["Ga", 0.3683, 0.91, 0.7721], ["Ga", 0.408, 0.4343, 0.1062], ["Ga", 0.4049, 0.3368, 0.5534], ["Ti", 0.6233, 0.571, 0.0026], ["Ga", 0.1764, 0.1279, 0.1549], ["O", 0.0853, 0.7292, 0.45], ["O", 0.369, 0.7884, 0.1638], ["Ga", 0.0935, 0.8308, 0.2738], ["Ga", 0.7056, 0.8673, 0.9119], ["Ga", 0.2989, 0.1763, 0.7241], ["O", 0.2092, 0.7254, 0.9607], ["O", 0.3597, 0.1601, 0.889], ["Ga", 0.08, 0.6912, 0.0509], ["Ga", 0.2503, 0.1051, 0.4527], ["Ga", 0.5568, 0.3702, 0.3369], ["O", 0.1773, 0.9853, 0.5475], ["O", 0.1034, 0.6519, 0.229], ["O", 0.0822, 0.6329, 0.7449], ["Ga", 0.6099, 0.5443, 0.5219], ["O", 0.0468, 0.5202, 0.0421], ["Ga", 0.375, 0.9521, 0.259], ["N", 0.7577, 0.1374, 0.1241], ["Ga", 0.7893, 0.7548, 0.1496], ["O", 0.3193, 0.5812, 0.3529], ["Ga", 0.0993, 0.1382, 0.8998], ["N", 0.9819, 0.395, 0.6153], ["O", 0.8037, 0.8765, 0.5279], ["N", 0.6018, 0.7002, 0.5805], ["Ga", 0.4819, 0.8187, 0.0548], ["Ga", 0.334, 0.4584, 0.8063], ["O", 0.3364, 0.7441, 0.5162], ["Ga", 0.0219, 0.2306, 0.6346], ["Ga", 0.7483, 0.7516, 0.628], ["O", 0.7225, 0.8663, 0.2691], ["O", 0.7473, 0.1942, 0.513], ["O", 0.8514, 0.5051, 0.8383], ["O", 0.5902, 0.5958, 0.8444], ["Ga", 0.1222, 0.9746, 0.7184], ["O", 0.7357, 0.025, 0.7209], ["O", 0.3785, 0.8928, 0.9409], ["Ga", 0.2263, 0.8918, 0.0216], ["Ga", 0.5284, 0.1135, 0.4377], ["O", 0.5875, 0.9694, 0.8817], ["O", 0.5783, 0.21, 0.7493], ["O", 0.2323, 0.8415, 0.7149], ["O", 0.1178, 0.4146, 0.3341], ["Ga", 0.2039, 0.5254, 0.2578], ["Ga", 0.8941, 0.5333, 0.0049], ["O", 0.2196, 0.4712, 0.5826], ["O", 0.9195, 0.258, 0.2822], ["O", 0.6565, 0.3919, 0.9756], ["O", 0.5225, 0.9677, 0.1255], ["O", 0.903, 0.7503, 0.2813], ["Ga", 0.9042, 0.1959, 0.0847], ["O", 0.2885, 0.2258, 0.5503], ["O", 0.7982, 0.2593, 0.7669], ["Ga", 0.7644, 0.1973, 0.3218], ["O", 0.4538, 0.4948, 0.5406], ["Ga", 0.5705, 0.0442, 0.7296], ["N", 0.0798, 0.8571, 0.1007], ["O", 0.0121, 0.0881, 0.1594], ["Ga", 0.003, 0.1061, 0.3417], ["O", 0.2432, 0.8614, 0.3349], ["O", 0.167, 0.9888, 0.8929], ["O", 0.3863, 0.0634, 0.3836], ["Ga", 0.6546, 0.2675, 0.0999], ["O", 0.3991, 0.0493, 0.6922], ["Ga", 0.2004, 0.8289, 0.5082], ["O", 0.9254, 0.092, 0.6515], ["N", 0.5347, 0.2732, 0.4857], ["Ga", 0.9867, 0.6307, 0.3622], ["N", 0.6912, 0.3355, 0.2529], ["O", 0.843, 0.0569, 0.3829], ["Ga", 0.421, 0.0716, 0.0204], ["O", 0.5079, 0.5604, 0.0999], ["O", 0.8867, 0.3472, 0.0182], ["N", 0.8932, 0.4982, 0.3709], ["O", 0.6159, 0.7539, 0.0166], ["N", 0.1362, 0.1554, 0.7337], ["O", 0.947, 0.6977, 0.9479], ["O", 0.0044, 0.8648, 0.7433], ["O", 0.1641, 0.1416, 0.3173], ["Ga", 0.147, 0.4074, 0.0026], ["Ga", 0.4845, 0.2679, 0.8736], ["Ga", 0.6601, 0.2889, 0.6175], ["Ga", 0.8585, 0.8855, 0.3683], ["O", 0.1449, 0.2424, 0.027], ["Ga", 0.1027, 0.4806, 0.6857], ["O", 0.4327, 0.3453, 0.2408], ["N", 0.8035, 0.8963, 0.0509], ["Ga", 0.9553, 0.9546, 0.0445], ["O", 0.4761, 0.8459, 0.3645], ["O", 0.6245, 0.0931, 0.3089], ["Ti", 0.9433, 0.7263, 0.7789], ["Ga", 0.8478, 0.1099, 0.803], ["Ga", 0.5189, 0.8417, 0.5287], ["O", 0.1804, 0.4256, 0.8381], ["O", 0.4837, 0.8335, 0.7034], ["Ga", 0.3231, 0.584, 0.5519], ["O", 0.7795, 0.7857, 0.7913], ["O", 0.0114, 0.9387, 0.3595]]}, "run_times": ["r²SCAN and HSE06 on the channel's crystal in our DFT code (8 atoms): 46 s on 16 vCPUs (Intel Xeon).", "melt, quench and vibrations of the glass with PET-MAD, 6 runs (123 atoms): 1,016 to 3,246 s each on 4 vCPUs (AMD EPYC, Intel Xeon).", "r²SCAN relaxation of the glass in our DFT code, 6 runs (123 atoms): 162 to 761 s each on 16 vCPUs (AMD EPYC, Intel Xeon).", "levels of the glass in our DFT code, once with HSE06 and twice with dielectric-dependent PBE0, 6 runs (123 atoms): 412 to 1,396 s each on 16 vCPUs (AMD EPYC, Intel Xeon).", "melt and quench of the insulator on the channel with PET-MAD, 10 runs (258 atoms): 1,329 to 2,389 s each on 16 vCPUs (AMD EPYC).", "r²SCAN relaxation of the stack in our DFT code, 10 runs (258 atoms): 232 to 903 s each on 16 vCPUs (AMD EPYC, Intel Xeon)."]}